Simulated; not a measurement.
{"formula": "V2WB6", "space_group": "P6/mmm", "property": "plasma frequency and Fermi velocity", "method": {"name": "r²SCAN", "program": "The DFT code and BoltzTraP2 26.3.1", "known_error": "In our tests on 28 metals, its plasma frequencies missed the measured ones by 13% in the median and were mostly too high, most of all in the magnets Fe and FeSn, at 1.7 and 2.6 times the measured."}, "notes": ["BoltzTraP2 interpolated the bands from 3937 irreducible k-points. The sums over the Fermi surface are at 300 K, without spin–orbit coupling. The plasma frequency is Drude's, unscreened. All electrons are taken to have one mean free path λ, which isn't calculated. Correlations that make electrons heavier are left out."], "values": {"plasma_frequency_eV": 6.3, "rms_fermi_velocity_1e5_m_per_s": 5.54, "resistivity_times_mean_free_path_1e-16_ohm_m2": 7.39, "lowest_plasma_frequency_eV": 5.91, "highest_plasma_frequency_eV": 7.02, "resistivity_times_mean_free_path_along_best_axis_1e-16_ohm_m2": 5.88, "resistivity_times_mean_free_path_along_worst_axis_1e-16_ohm_m2": 8.47}, "structure": {"cell": {"a": 5.226, "c": 3.085}, "sites": [["V", "2c", "1/3", "2/3", 0], ["W", "1a", 0, 0, 0], ["B", "6k", 0.337, 0, 0.5]], "relaxed_in": "r²SCAN", "starting_structure": "a calculated one from the Alexandria database"}, "ground_state": {"method": "r²SCAN", "program": "dft", "energy_above_hull_meV_per_atom": 91, "magnetic_order": "none"}, "notes_on_the_results": {"notes": ["The plasma frequency is 5.91 eV in the ab plane and 7.02 along c, with a root mean square of 6.30. On their own k-mesh, these sums have 0.40 states per eV and atom at the Fermi level.", "The resistivity times λ is 8.47 × 10⁻¹⁶ Ω m² in the ab plane and 5.88 along c, with a harmonic mean of 7.39."]}, "run_times": {"this_property": ["r²SCAN single point with band energies, 2 runs (9 atoms, 832 k-points): 6 s (bands at 96 k-points) and 8 s (bands at 231 k-points) on 4 vCPUs (AMD EPYC).", "r²SCAN single point with band energies, 8 runs (9 atoms, 832 k-points): from 5 s (bands at 320 k-points) to 15 s (bands at 1,969 k-points) on 16 vCPUs, summing to 70 s.", "BoltzTraP2, band interpolation and Boltzmann transport, 4 runs (9 atoms, 8 bands): from 10 s (231 irreducible k-points) to 28 s (1,430 irreducible k-points) on 4 vCPUs (AMD EPYC), summing to 66 s.", "BoltzTraP2, band interpolation and Boltzmann transport (9 atoms, 8 bands, 3,937 irreducible k-points): 1.8 min on 32 vCPUs (AMD EPYC).", "Together these used 80 vCPU-minutes."]}}